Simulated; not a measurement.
{"formula": "Li2PbGeS4", "space_group": "I-42m", "property": "the band gap in LAK, TASK, mTASK or HLE17, semilocal stand-ins for a hybrid", "method": {"name": "a meta-GGA made for gaps, starting from the crystal as relaxed in r²SCAN", "program": "VASP 6.6.1", "settings": {"functional": "mTASK"}, "run_in": "mTASK", "in_general": "Each meta-GGA is self-consistent on the ground state's structure and magnetic order, without spin–orbit coupling. In our tests against measured gaps, mean errors for s–p semiconductors and wide-gap insulators were: TASK +0.1 and −0.5 eV, mTASK +0.4 and +0.5, LAK −0.2 and −2.4, HLE17 −0.3 and −1.7, and r²SCAN −0.6 and −2.5. All were low for oxides with empty d shells, and TASK averaged −0.7 in oxides and fluorides. VASP gives the levels, and our own scripts find the band edges. Any check in GPAW calls Libxc through a wrapper of our own for LAK and HLE17, and makes some of its PAW files afresh.", "caveats": ["With Tl, Pb or Bi, mTASK's gaps lay 1.0 eV over the measured ones on average in our six tests, partly for want of spin–orbit coupling."]}, "notes": ["With Tl, Pb or Bi, mTASK's gaps lay 1.0 eV over the measured ones on average in our six tests, partly for want of spin–orbit coupling."], "values": {"band_gap_in_mTASK_in_eV": 3.72, "excess_of_the_least_direct_gap_over_the_band_gap_in_mTASK_in_eV": 0.09}, "structure": {"cell": {"a": 6.523, "c": 7.871}, "sites": [["Li", "4d", 0, 0.5, 0.25], ["Pb", "2a", 0, 0, 0], ["Ge", "2b", 0, 0, 0.5], ["S", "8i", 0.197, 0.197, 0.3388]], "relaxed_in": "r²SCAN", "starting_structure": "a measured one from the Crystallography Open Database"}, "notes_on_the_results": {"notes": ["Band gap in mTASK, by VASP, on the structure that r²SCAN gave: 3.72 eV, indirect, from the zone-boundary point k = (0.5, 0, 0.5) to a point near k = (0.29, 0.29, 0.57). The least direct gap is 3.81 eV, at a point near k = (0.7, 0, 0.14). Here k is in the reciprocal axes of the conventional cell.", "Band gap in r²SCAN itself, by our DFT code in the ground state: 2.64 eV, indirect, from the zone-boundary point k = (0.5, 0, 0.5) to a point near k = (0.29, 0.29, 0.57)."]}, "run_times": {"this_calculation": ["VASP, mTASK ground state and band-edge search (8 atoms, 75 k-points): 3.4 min on 16 vCPUs (Intel Xeon)."]}}